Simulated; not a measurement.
{"formula": "Sr2RuH6", "space_group": "Fm-3m", "property": "spin–orbit splittings at the band edges", "method": {"name": "r²SCAN with spin–orbit coupling", "program": "dft", "known_error": "In our tests on 11 semiconductors with no atom heavier than tellurium, r²SCAN's split-off energies were typically 5% under the measured ones (in Carrier and Wei, arXiv:cond-mat/0403409), while its gaps are usually too narrow, and its spin splittings have had only one test against measurement (Sakano et al., arXiv:1205.3005)."}, "notes": ["The bands, and so the gap, were made self-consistent with spin–orbit coupling, with no atom moved.", "The crystal has an inversion, which with time reversal keeps every level twofold, so no band's spins are split.", "The remaining notes are on the crystal's structure and ground state.", "The gap in r²SCAN is typically 20 to 30% too narrow, by our tests."], "values": {"r²SCAN_gap_without_the_coupling_eV": 2.57, "r²SCAN_gap_with_the_coupling_eV": 2.49, "valence_top_at": "Γ", "conduction_bottom_at": "X", "valence_split_off_energy_eV": 0.13, "valence_spin_splitting_meV": 0, "valence_spin_splitting_coefficient_α_eV_Å": 0, "conduction_spin_splitting_meV": 0, "conduction_spin_splitting_coefficient_α_eV_Å": 0}, "structure": {"cell": {"a": 7.591}, "sites": [["Sr", "8c", 0.25, 0.25, 0.25], ["Ru", "4a", 0, 0, 0], ["H", "24e", 0.2261, 0, 0]], "relaxed_in": "r²SCAN", "starting_structure": "a measured one from the Crystallography Open Database"}, "ground_state": {"method": "r²SCAN", "program": "dft", "energy_above_hull_meV_per_atom": 0, "magnetic_order": "none"}, "notes_on_the_results": {"notes": ["Without the coupling, the valence edge at Γ is a threefold level. With it, the edge there is twofold, counting spins, and a fourfold level lies 126 meV lower, which is the split-off energy. The coupling has the reverse of its sign in p orbitals, so papers often give this energy a minus sign.", "Without the coupling, the conduction edge isn't a threefold level that lies clear of the other bands, so it gets no split-off energy."]}, "run_times": {"this_property": ["r²SCAN+SOC single point with band energies (9 atoms, 5×5×5 k-mesh, with a search for the band edges over many further k-points): 5 s on 16 vCPUs (AMD EPYC)."]}}